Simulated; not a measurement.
{"material": "AuSn on GaAs(110)", "family": "metallic compounds on III–V and II–VI semiconductors", "design": {"semiconductor": "GaAs", "face": "(110)", "contact": "AuSn"}, "name": "AuSn on GaAs(110)", "semiconductor": "GaAs", "semiconductor_face": "(110)", "contact": "AuSn", "contact_structure": "relaxed from COD 1510301", "contact_space_group": "P6_3/mmc", "spin": "none, so any magnetic order is left out", "terminating_element": null, "segregated_element": null, "method": "Periodic cells of alternating semiconductor and contact, each with two interfaces and its own orientation of the contact, which takes the strain. The learned potential PET-MAD chose each cell's endings and arrangement. Our DFT code then relaxed all but the semiconductor's middle in r²SCAN (PAW, 480 eV). A barrier joins r²SCAN's Fermi level to the bulk's HSE06 band edges through the electrostatic potential in that middle, with spin–orbit coupling in the valence edge. It and the interface energy are means of the cell's two interfaces. The interface energy is against the bulk semiconductor and the strained contact, whose strain energy is the learned potential's, at the chemical potentials given, which are in the middle of any range that is left free, and against the pure element for any added atoms. That with no reservoir has each cell at the potentials that favour it least, of those that the two crystals allow. A relaxation has settled once its forces are under 0.12 eV/Å and the next step promises under 0.03 eV, or once they are under 0.35 eV/Å and two steps have gained under 0.03 eV.", "check_against_measurements": {"summary": "This method failed its comparison with measurements on such contacts. Against 47 published barriers of cleanly laid contacts on III–V crystals, nearly all pure metals and two on an antimony-covered face, it was 0.30 eV off (root mean square), and 0.19 eV too low on average. The difference between two contacts on one crystal was 0.22 eV off, which is worse than the 0.17 eV of predicting none, though the difference between two semiconductors under one metal did beat that. These compounds, the ordered alloys and interface energies are unchecked. So these values are this method's, and aren't known to be a real contact's.", "properties": {}}, "notes": ["arsenic's chemical potential is against its layers as r²SCAN relaxed them, which lie much further apart than in grey arsenic", "every interface is clean and at 0 K; the search lets the outer 3 to 4 Å of each crystal mix, which for a reactive metal can take up most or all of the contact, as that may be only 11 Å thick", "the search is short and can miss the lowest arrangement, and the barriers have no image lowering or band bending", "the k-mesh is shifted to leave out the zone's centre, so states at a band's very edge aren't sampled; a negative barrier means that the Fermi level lies in the band, and its size is rough", "VASP supplied the band edges' small steps from the k-mesh to the true extrema, and the spin–orbit shift"], "electron_barrier_eV": 0.73, "hole_barrier_eV": 0.49, "hse06_band_gap_eV": 1.23, "interface_energy_J_per_m2": 0.69, "interface_energy_with_no_reservoir_J_per_m2": 0.77, "values_are": "means over the cells", "cells_without_a_result": 0, "barrier_standard_error_eV": 0.08, "barrier_standard_error_is": "from the 0.14 eV by which such a contact's cells usually scatter", "chemical_potentials_against_the_elements_eV": {"Ga": -0.45, "As": -0.45, "Au": -0.19, "Sn": -0.19}, "cells": [{"contact_face": "(10-11)", "contact_strains_percent": [0.1, -3.6], "area_angstrom2": 113.7, "formula": "As65Au36Ga65Sn40", "electron_barrier_eV": 0.69, "hole_barrier_eV": 0.54, "interface_energy_J_per_m2": 0.73, "k_mesh": [4, 2, 1], "largest_force_eV_per_angstrom": 0.054, "relaxation_settled": true, "thickest_mixed_layer_angstrom": 0.0, "contact_atoms": 76, "contact_atoms_over_3.6_angstrom_from_the_semiconductors": 54, "structure_from_the_learned_potential": {"lattice_angstrom": [[4.01, 5.671, 0.0], [-12.029, 11.341, 0.0], [-1.527, -0.051, 42.017]], "species": ["Sn", "Sn", "Sn", "Sn", "Au", "Au", "Au", "Au", "Au", "Sn", "Sn", "Sn", "Au", "Sn", "Sn", "Sn", "Sn", "Au", "Au", "Sn", "Ga", "As", "As", "Ga", "Ga", "As", "Ga", "Ga", "As", "As", "As", "As", "As", "As", "Ga", "As", "Ga", "Ga", "Ga", "Ga", "Ga", "Ga", "Ga", "Ga", "Ga", "As", "As", "As", "As", "As", "Ga", "As", "Ga", "As", "Ga", "As", "Ga", "As", "Ga", "As", "Ga", "As", "Ga", "As", "Ga", "As", "Ga", "As", "Ga", "As", "Ga", "As", "Ga", "As", "Ga", "As", "Ga", "As", "Ga", "As", "Ga", "As", "Ga", "As", "Ga", "As", "Ga", "As", "Ga", "As", "Ga", "As", "Ga", "As", "Ga", "As", "Ga", "As", "Ga", "As", "Ga", "As", "Ga", "As", "Ga", "As", "Ga", "As", "Ga", "As", "Ga", "As", "Ga", "As", "Ga", "As", "Ga", "As", "Ga", "As", "As", "As", "As", "As", "As", "Ga", "Ga", "Ga", "Ga", "Ga", "Ga", "Ga", "Ga", "Ga", "As", "Ga", "As", "As", "As", "As", "As", "Ga", "As", "Ga", "Ga", "As", "Ga", "As", "As", "Ga", "Sn", "Sn", "Au", "Au", "Sn", "Sn", "Sn", "Au", "Sn", "Sn", "Au", "Sn", "Au", "Au", "Au", "Au", "Sn", "Sn", "Sn", "Sn", "Au", "Au", "Au", "Au", "Sn", "Sn", "Sn", "Sn", "Au", "Au", "Au", "Au", "Sn", "Sn", "Sn", "Sn", "Au", "Au", "Au", "Au", "Sn", "Sn", "Sn", "Sn", "Au", "Au", "Au", "Au", "Sn", "Sn", "Sn", "Sn", "Au", "Au", "Au", "Au"], "cartesian_positions_angstrom": [[1.882, 4.792, -17.927], [-2.07, 6.116, -17.585], [-6.07, 7.505, -17.461], [-6.141, 14.421, -17.371], [1.232, 2.516, -16.404], [-2.644, 3.758, -16.128], [-2.598, 10.845, -16.077], [-6.965, 11.888, -16.028], [2.279, 4.927, -15.204], [-3.68, 8.57, -14.995], [-7.783, 9.677, -14.664], [-0.392, 4.565, -14.657], [-6.176, 14.009, -14.494], [-11.183, 10.963, -14.544], [-4.126, 5.405, -14.444], [-9.026, 13.168, -14.425], [1.14, 7.311, -14.399], [-6.117, 7.484, -14.374], [-1.633, 6.98, -14.206], [-4.494, 11.724, -14.172], [-2.003, 8.507, -12.176], [-4.062, 9.968, -12.06], [-0.011, 3.985, -12.068], [-2.086, 2.653, -12.01], [-6.044, 8.477, -12.025], [-4.006, 4.245, -12.016], [-9.832, 14.183, -12.023], [-5.998, 14.368, -11.952], [-7.951, 10.011, -11.946], [-7.97, 15.81, -11.96], [-2.019, 7.078, -10.13], [-5.972, 12.8, -10.052], [-6.012, 7.064, -10.032], [1.939, 7.012, -9.98], [-0.053, 5.581, -10.103], [-9.969, 12.807, -9.998], [-4.02, 5.675, -10.029], [-4.006, 11.334, -10.012], [-7.968, 11.418, -9.958], [-7.99, 17.102, -9.937], [-1.997, 8.476, -8.06], [-6.005, 8.498, -8.027], [-2.041, 2.822, -8.016], [-5.992, 14.187, -8.022], [-10.015, 14.211, -8.001], [-0.032, 4.235, -8.04], [-4.0, 9.906, -8.022], [-4.021, 4.252, -8.027], [-7.995, 9.927, -8.013], [-7.997, 15.608, -8.0], [-8.019, 11.341, -6.015], [-6.015, 12.759, -6.015], [-4.01, 5.671, -6.015], [-2.005, 7.088, -6.015], [-4.01, 11.341, -6.015], [-6.015, 7.088, -6.015], [0.0, 0.0, -6.015], [-10.024, 12.759, -6.015], [0.0, 5.671, -6.015], [2.005, 7.088, -6.015], [-6.015, 14.176, -4.01], [-8.019, 9.924, -4.01], [-2.005, 8.506, -4.01], [-4.01, 4.253, -4.01], [-6.015, 8.506, -4.01], [-4.01, 9.924, -4.01], [2.005, 2.835, -4.01], [-8.019, 15.594, -4.01], [-2.005, 2.835, -4.01], [0.0, 4.253, -4.01], [-8.019, 11.341, -2.005], [-6.015, 12.759, -2.005], [-4.01, 5.671, -2.005], [-2.005, 7.088, -2.005], [-4.01, 11.341, -2.005], [-6.015, 7.088, -2.005], [4.01, 5.671, -2.005], [-10.024, 12.759, -2.005], [0.0, 5.671, -2.005], [2.005, 7.088, -2.005], [-6.015, 14.176, 0.0], [-8.019, 9.924, 0.0], [-2.005, 8.506, 0.0], [-4.01, 4.253, 0.0], [-6.015, 8.506, 0.0], [-4.01, 9.924, 0.0], [2.005, 2.835, 0.0], [-8.019, 15.594, 0.0], [-2.005, 2.835, 0.0], [0.0, 4.253, 0.0], [-8.019, 11.341, 2.005], [-6.015, 12.759, 2.005], [-4.01, 5.671, 2.005], [-2.005, 7.088, 2.005], [-4.01, 11.341, 2.005], [-6.015, 7.088, 2.005], [0.0, 0.0, 2.005], [-10.024, 12.759, 2.005], [0.0, 5.671, 2.005], [2.005, 7.088, 2.005], [-6.015, 14.176, 4.01], [-8.019, 9.924, 4.01], [-2.005, 8.506, 4.01], [-4.01, 4.253, 4.01], [-6.015, 8.506, 4.01], [-4.01, 9.924, 4.01], [2.005, 2.835, 4.01], [-8.019, 15.594, 4.01], [-2.005, 2.835, 4.01], [0.0, 4.253, 4.01], [-8.019, 11.341, 6.015], [-6.015, 12.759, 6.015], [-4.01, 5.671, 6.015], [-2.005, 7.088, 6.015], [-4.01, 11.341, 6.015], [-6.015, 7.088, 6.015], [0.0, 0.0, 6.015], [-10.024, 12.759, 6.015], [0.0, 5.671, 6.015], [2.005, 7.088, 6.015], [-3.985, 9.948, 7.992], [-8.064, 15.568, 8.023], [-8.001, 9.929, 8.02], [-3.989, 4.256, 8.029], [-0.029, 4.232, 8.051], [-5.989, 8.545, 7.989], [-6.032, 14.209, 8.023], [-10.061, 14.142, 8.027], [-1.978, 8.508, 8.033], [-2.015, 2.794, 8.045], [-4.02, 11.511, 9.867], [-4.001, 5.728, 9.999], [-7.947, 11.371, 10.01], [-8.071, 16.892, 10.09], [-10.049, 12.609, 9.96], [-0.032, 5.602, 10.106], [-5.975, 7.151, 9.992], [1.971, 6.993, 10.044], [-6.02, 12.88, 10.094], [-1.99, 7.11, 10.078], [-4.04, 10.139, 11.818], [-2.035, 8.754, 11.895], [-3.972, 4.34, 12.005], [-10.088, 13.951, 11.947], [-5.926, 8.519, 12.029], [-0.038, 4.055, 12.068], [-2.114, 2.757, 12.003], [-8.143, 15.501, 12.169], [-7.94, 10.008, 12.063], [-5.961, 14.262, 12.186], [-3.712, 11.626, 14.044], [-10.491, 12.366, 14.23], [-5.457, 7.419, 14.325], [3.216, 5.11, 14.509], [1.355, 7.306, 14.416], [-2.755, 8.354, 14.454], [-3.811, 5.24, 14.581], [-5.35, 13.659, 14.605], [0.597, 4.13, 14.756], [-7.176, 9.828, 14.685], [-1.229, 6.102, 14.888], [-7.891, 13.998, 15.312], [-4.624, 9.875, 15.942], [-0.476, 1.837, 16.102], [-8.762, 11.508, 16.19], [-0.48, 8.698, 16.095], [-9.34, 9.03, 17.354], [2.865, 4.992, 17.451], [-5.412, 7.526, 17.294], [-1.281, 6.41, 17.695], [-3.853, 5.161, 17.881], [0.261, 3.926, 17.839], [-3.998, 12.194, 17.577], [-7.872, 13.647, 18.086], [-2.337, 2.827, 18.046], [-10.49, 12.748, 18.14], [-2.486, 9.827, 17.89], [-6.505, 11.121, 17.994], [-3.379, 7.566, 19.278], [0.936, 6.128, 19.4], [-7.192, 8.744, 19.276], [-7.136, 15.993, 19.393], [-3.986, 5.162, 20.711], [0.197, 3.709, 20.742], [-3.954, 12.155, 20.692], [-7.868, 13.571, 20.853], [-2.53, 9.728, 20.92], [-2.412, 2.638, 21.02], [-6.527, 11.063, 20.976], [-10.504, 12.508, 21.056], [-1.069, 7.343, 21.116], [2.977, 5.8, 21.362], [-5.111, 8.641, 21.265], [-9.055, 9.973, 21.252], [-5.839, 6.268, 22.607], [-1.845, 5.001, 22.43], [-5.748, 13.242, 22.689], [-9.687, 14.719, 22.675], [-2.426, 9.611, 23.985], [1.564, 8.18, 23.858], [-6.477, 10.93, 24.044], [-10.479, 12.285, 23.929], [-5.009, 8.521, 24.181], [-1.027, 7.223, 24.093], [-9.083, 9.857, 24.118], [2.986, 5.658, 24.38]]}, "structure_relaxed_in_r2scan": {"lattice_angstrom": [[4.01, 5.671, 0.0], [-12.029, 11.341, 0.0], [-1.628, -0.061, 42.022]], "species": ["Sn", "Sn", "Sn", "Sn", "Au", "Au", "Au", "Au", "Au", "Sn", "Sn", "Sn", "Au", "Sn", "Sn", "Sn", "Sn", "Au", "Au", "Sn", "Ga", "As", "As", "Ga", "Ga", "As", "Ga", "Ga", "As", "As", "As", "As", "As", "As", "Ga", "As", "Ga", "Ga", "Ga", "Ga", "Ga", "Ga", "Ga", "Ga", "Ga", "As", "As", "As", "As", "As", "Ga", "As", "Ga", "As", "Ga", "As", "Ga", "As", "Ga", "As", "Ga", "As", "Ga", "As", "Ga", "As", "Ga", "As", "Ga", "As", "Ga", "As", "Ga", "As", "Ga", "As", "Ga", "As", "Ga", "As", "Ga", "As", "Ga", "As", "Ga", "As", "Ga", "As", "Ga", "As", "Ga", "As", "Ga", "As", "Ga", "As", "Ga", "As", "Ga", "As", "Ga", "As", "Ga", "As", "Ga", "As", "Ga", "As", "Ga", "As", "Ga", "As", "Ga", "As", "Ga", "As", "Ga", "As", "Ga", "As", "As", "As", "As", "As", "As", "Ga", "Ga", "Ga", "Ga", "Ga", "Ga", "Ga", "Ga", "Ga", "As", "Ga", "As", "As", "As", "As", "As", "Ga", "As", "Ga", "Ga", "As", "Ga", "As", "As", "Ga", "Sn", "Sn", "Au", "Au", "Sn", "Sn", "Sn", "Au", "Sn", "Sn", "Au", "Sn", "Au", "Au", "Au", "Au", "Sn", "Sn", "Sn", "Sn", "Au", "Au", "Au", "Au", "Sn", "Sn", "Sn", "Sn", "Au", "Au", "Au", "Au", "Sn", "Sn", "Sn", "Sn", "Au", "Au", "Au", "Au", "Sn", "Sn", "Sn", "Sn", "Au", "Au", "Au", "Au", "Sn", "Sn", "Sn", "Sn", "Au", "Au", "Au", "Au"], "cartesian_positions_angstrom": [[1.954, 4.761, -17.913], [-2.025, 6.076, -17.599], [-6.044, 7.535, -17.501], [-6.072, 14.465, -17.361], [1.276, 2.483, -16.404], [-2.627, 3.689, -16.134], [-2.583, 10.871, -16.097], [-6.911, 11.913, -16.088], [2.248, 4.869, -15.162], [-3.713, 8.588, -14.963], [-7.804, 9.761, -14.636], [-0.416, 4.578, -14.643], [-6.184, 14.032, -14.497], [-11.225, 10.959, -14.521], [-4.14, 5.366, -14.503], [-9.021, 13.099, -14.42], [1.173, 7.263, -14.382], [-6.157, 7.473, -14.355], [-1.654, 6.995, -14.2], [-4.53, 11.728, -14.131], [-2.048, 8.543, -12.166], [-4.09, 9.975, -12.007], [-0.015, 3.977, -12.049], [-2.099, 2.655, -12.009], [-6.059, 8.474, -12.0], [-4.02, 4.258, -12.045], [-9.826, 14.184, -12.045], [-5.995, 14.336, -11.954], [-7.961, 9.991, -11.918], [-7.956, 15.8, -11.937], [-2.017, 7.076, -10.133], [-5.986, 12.8, -10.026], [-6.019, 7.057, -10.01], [1.935, 7.019, -9.967], [-0.052, 5.581, -10.105], [-9.972, 12.821, -9.996], [-4.024, 5.673, -10.04], [-4.022, 11.342, -9.982], [-7.982, 11.419, -9.947], [-7.991, 17.116, -9.936], [-1.996, 8.473, -8.064], [-6.01, 8.501, -8.022], [-2.041, 2.823, -8.013], [-6.003, 14.195, -8.015], [-10.016, 14.214, -8.001], [-0.032, 4.238, -8.037], [-3.999, 9.903, -8.009], [-4.019, 4.256, -8.033], [-8.0, 9.93, -8.009], [-8.001, 15.619, -7.998], [-8.019, 11.341, -6.015], [-6.015, 12.759, -6.015], [-4.01, 5.671, -6.015], [-2.005, 7.088, -6.015], [-4.01, 11.341, -6.015], [-6.015, 7.088, -6.015], [0.0, 0.0, -6.015], [-10.024, 12.759, -6.015], [0.0, 5.671, -6.015], [2.005, 7.088, -6.015], [-6.015, 14.176, -4.01], [-8.019, 9.924, -4.01], [-2.005, 8.506, -4.01], [-4.01, 4.253, -4.01], [-6.015, 8.506, -4.01], [-4.01, 9.924, -4.01], [2.005, 2.835, -4.01], [-8.019, 15.594, -4.01], [-2.005, 2.835, -4.01], [0.0, 4.253, -4.01], [-8.019, 11.341, -2.005], [-6.015, 12.759, -2.005], [-4.01, 5.671, -2.005], [-2.005, 7.088, -2.005], [-4.01, 11.341, -2.005], [-6.015, 7.088, -2.005], [4.01, 5.671, -2.005], [-10.024, 12.759, -2.005], [0.0, 5.671, -2.005], [2.005, 7.088, -2.005], [-6.015, 14.176, 0.0], [-8.019, 9.924, 0.0], [-2.005, 8.506, 0.0], [-4.01, 4.253, 0.0], [-6.015, 8.506, 0.0], [-4.01, 9.924, 0.0], [2.005, 2.835, 0.0], [-8.019, 15.594, 0.0], [-2.005, 2.835, 0.0], [0.0, 4.253, 0.0], [-8.019, 11.341, 2.005], [-6.015, 12.759, 2.005], [-4.01, 5.671, 2.005], [-2.005, 7.088, 2.005], [-4.01, 11.341, 2.005], [-6.015, 7.088, 2.005], [0.0, 0.0, 2.005], [-10.024, 12.759, 2.005], [0.0, 5.671, 2.005], [2.005, 7.088, 2.005], [-6.015, 14.176, 4.01], [-8.019, 9.924, 4.01], [-2.005, 8.506, 4.01], [-4.01, 4.253, 4.01], [-6.015, 8.506, 4.01], [-4.01, 9.924, 4.01], [2.005, 2.835, 4.01], [-8.019, 15.594, 4.01], [-2.005, 2.835, 4.01], [0.0, 4.253, 4.01], [-8.019, 11.341, 6.015], [-6.015, 12.759, 6.015], [-4.01, 5.671, 6.015], [-2.005, 7.088, 6.015], [-4.01, 11.341, 6.015], [-6.015, 7.088, 6.015], [0.0, 0.0, 6.015], [-10.024, 12.759, 6.015], [0.0, 5.671, 6.015], [2.005, 7.088, 6.015], [-3.976, 9.951, 7.991], [-8.054, 15.579, 8.014], [-7.992, 9.932, 8.018], [-3.985, 4.258, 8.031], [-0.025, 4.231, 8.039], [-5.98, 8.545, 7.988], [-6.026, 14.216, 8.017], [-10.052, 14.152, 8.016], [-1.975, 8.507, 8.033], [-2.015, 2.792, 8.044], [-4.011, 11.517, 9.864], [-3.996, 5.731, 9.994], [-7.942, 11.379, 10.001], [-8.05, 16.908, 10.077], [-10.029, 12.625, 9.929], [-0.025, 5.59, 10.091], [-5.964, 7.159, 9.987], [1.976, 6.991, 10.032], [-6.016, 12.888, 10.074], [-1.976, 7.101, 10.065], [-4.02, 10.13, 11.798], [-2.022, 8.732, 11.904], [-3.974, 4.338, 11.998], [-10.053, 13.94, 11.944], [-5.909, 8.538, 12.026], [-0.018, 4.012, 12.023], [-2.118, 2.749, 11.998], [-8.116, 15.519, 12.132], [-7.922, 9.999, 12.043], [-5.945, 14.259, 12.182], [-3.69, 11.582, 14.052], [-10.441, 12.381, 14.217], [-5.465, 7.461, 14.323], [3.225, 5.111, 14.479], [1.344, 7.294, 14.43], [-2.735, 8.389, 14.495], [-3.846, 5.246, 14.588], [-5.318, 13.654, 14.605], [0.566, 4.177, 14.695], [-7.176, 9.841, 14.682], [-1.273, 6.118, 14.981], [-7.886, 13.99, 15.265], [-4.637, 9.903, 16.008], [-0.435, 1.838, 16.043], [-8.722, 11.512, 16.232], [-0.461, 8.695, 16.136], [-9.309, 9.01, 17.334], [2.868, 4.986, 17.418], [-5.403, 7.514, 17.322], [-1.274, 6.4, 17.727], [-3.832, 5.152, 17.855], [0.261, 3.932, 17.805], [-3.962, 12.198, 17.726], [-7.85, 13.649, 18.048], [-2.317, 2.807, 18.016], [-10.494, 12.778, 18.125], [-2.495, 9.836, 17.957], [-6.488, 11.146, 18.041], [-3.375, 7.527, 19.311], [0.962, 6.116, 19.38], [-7.222, 8.79, 19.319], [-7.145, 15.983, 19.34], [-3.986, 5.132, 20.724], [0.198, 3.713, 20.736], [-3.952, 12.17, 20.753], [-7.914, 13.547, 20.824], [-2.525, 9.728, 20.95], [-2.427, 2.627, 20.998], [-6.526, 11.052, 21.011], [-10.543, 12.506, 21.007], [-1.075, 7.327, 21.127], [2.956, 5.76, 21.336], [-5.106, 8.643, 21.264], [-9.097, 9.985, 21.225], [-5.847, 6.298, 22.631], [-1.837, 4.961, 22.42], [-5.837, 13.275, 22.678], [-9.699, 14.691, 22.692], [-2.426, 9.582, 23.967], [1.523, 8.141, 23.845], [-6.504, 10.938, 24.056], [-10.53, 12.292, 23.919], [-5.025, 8.514, 24.24], [-1.072, 7.168, 24.101], [-9.108, 9.877, 24.072], [2.94, 5.656, 24.335]]}}, {"contact_face": "(10-11)", "contact_strains_percent": [6.3, -3.1], "area_angstrom2": 91.0, "formula": "As52Au25Ga52Sn31", "electron_barrier_eV": 0.74, "hole_barrier_eV": 0.49, "interface_energy_J_per_m2": 0.75, "rough_electron_barriers_at_the_semiconductors_upper_and_lower_faces_from_the_field_in_its_middle_eV": [0.67, 0.8], "k_mesh": [4, 2, 1], "largest_force_eV_per_angstrom": 0.054, "relaxation_settled": true, "thickest_mixed_layer_angstrom": 0.0, "contact_atoms": 56, "contact_atoms_over_3.6_angstrom_from_the_semiconductors": 40, "structure_from_the_learned_potential": {"lattice_angstrom": [[4.01, 5.671, 0.0], [-12.029, 5.671, 0.0], [6.452, 0.188, 41.19]], "species": ["Sn", "Sn", "Au", "Au", "Sn", "Au", "Sn", "Sn", "Sn", "Au", "Au", "Sn", "Au", "Au", "Au", "Sn", "Sn", "Sn", "Ga", "Ga", "Ga", "As", "Ga", "As", "As", "As", "As", "As", "As", "As", "Ga", "Ga", "Ga", "Ga", "Ga", "Ga", "Ga", "Ga", "As", "As", "As", "As", "Ga", "As", "Ga", "As", "Ga", "As", "Ga", "As", "Ga", "As", "Ga", "As", "Ga", "As", "Ga", "As", "Ga", "As", "Ga", "As", "Ga", "As", "Ga", "As", "Ga", "As", "Ga", "As", "Ga", "As", "Ga", "As", "Ga", "As", "Ga", "As", "Ga", "As", "Ga", "As", "Ga", "As", "Ga", "As", "Ga", "As", "Ga", "As", "Ga", "As", "Ga", "As", "Ga", "As", "Ga", "As", "As", "As", "As", "As", "Ga", "Ga", "Ga", "Ga", "Ga", "Ga", "Ga", "Ga", "As", "As", "As", "As", "As", "As", "As", "Ga", "Ga", "As", "Ga", "Ga", "Sn", "Sn", "Sn", "Au", "Sn", "Au", "Sn", "Sn", "Au", "Au", "Au", "Au", "Au", "Sn", "Sn", "Sn", "Sn", "Sn", "Au", "Sn", "Au", "Au", "Au", "Sn", "Sn", "Sn", "Au", "Au", "Au", "Sn", "Sn", "Sn", "Au", "Au", "Au", "Sn", "Sn", "Sn"], "cartesian_positions_angstrom": [[-8.986, 4.664, -18.287], [-0.839, 3.634, -18.516], [-6.846, 8.414, -19.045], [-6.36, 3.898, -17.646], [-1.912, 6.639, -17.206], [0.889, 6.621, -17.367], [-9.196, 7.953, -17.109], [-0.1, 3.246, -15.662], [-4.012, 9.34, -15.426], [-6.826, 9.625, -16.177], [-2.056, 1.664, -14.611], [-3.955, 5.556, -14.115], [-2.096, 7.461, -14.516], [-5.808, 7.464, -14.516], [-10.043, 7.562, -14.486], [-0.074, 5.66, -14.088], [4.048, 5.584, -14.346], [-7.954, 6.03, -13.842], [-2.014, 2.683, -12.245], [-2.023, 8.473, -12.186], [-5.984, 8.489, -12.178], [-3.984, 4.16, -11.899], [-10.02, 8.466, -12.119], [-0.04, 4.169, -11.916], [-8.004, 9.903, -12.023], [-8.002, 4.286, -11.852], [-2.015, 1.385, -10.105], [-2.011, 7.101, -10.091], [-5.993, 7.116, -10.08], [-10.024, 7.096, -10.055], [-4.0, 5.68, -9.973], [-0.024, 5.663, -9.978], [-8.017, 11.338, -10.023], [-8.002, 5.718, -9.91], [-2.006, 2.808, -8.063], [-2.0, 8.49, -8.045], [-6.009, 8.503, -8.04], [-10.029, 8.506, -8.034], [-4.005, 4.236, -8.0], [-0.01, 4.24, -7.997], [-8.018, 9.918, -8.021], [-8.01, 4.243, -7.978], [-8.019, 5.671, -6.015], [-6.015, 7.088, -6.015], [-4.01, 5.671, -6.015], [-2.005, 7.088, -6.015], [0.0, 0.0, -6.015], [-10.024, 7.088, -6.015], [0.0, 5.671, -6.015], [-2.005, 1.418, -6.015], [-6.015, 8.506, -4.01], [-8.019, 4.253, -4.01], [-6.015, 2.835, -4.01], [-4.01, 4.253, -4.01], [2.005, 2.835, -4.01], [-8.019, 9.924, -4.01], [-2.005, 2.835, -4.01], [0.0, 4.253, -4.01], [-8.019, 5.671, -2.005], [-6.015, 7.088, -2.005], [-4.01, 5.671, -2.005], [-2.005, 7.088, -2.005], [-12.029, 5.671, -2.005], [-10.024, 7.088, -2.005], [0.0, 5.671, -2.005], [-2.005, 1.418, -2.005], [-6.015, 8.506, 0.0], [-8.019, 4.253, 0.0], [-6.015, 2.835, 0.0], [-4.01, 4.253, 0.0], [2.005, 2.835, 0.0], [-8.019, 9.924, 0.0], [-2.005, 2.835, 0.0], [0.0, 4.253, 0.0], [-8.019, 5.671, 2.005], [-6.015, 7.088, 2.005], [-4.01, 5.671, 2.005], [-2.005, 7.088, 2.005], [0.0, 0.0, 2.005], [-10.024, 7.088, 2.005], [0.0, 5.671, 2.005], [-2.005, 1.418, 2.005], [-6.015, 8.506, 4.01], [-8.019, 4.253, 4.01], [-6.015, 2.835, 4.01], [-4.01, 4.253, 4.01], [-10.024, 8.506, 4.01], [-8.019, 9.924, 4.01], [-2.005, 2.835, 4.01], [0.0, 4.253, 4.01], [-8.019, 5.671, 6.015], [-6.015, 7.088, 6.015], [-4.01, 5.671, 6.015], [-2.005, 7.088, 6.015], [0.0, 0.0, 6.015], [-10.024, 7.088, 6.015], [0.0, 5.671, 6.015], [-2.005, 1.418, 6.015], [-4.004, 4.236, 7.994], [-8.026, 4.24, 8.017], [-8.033, 9.93, 8.024], [0.003, 4.253, 8.028], [-6.028, 8.509, 8.023], [-2.001, 2.832, 8.027], [-10.029, 8.504, 8.024], [-2.004, 8.499, 8.026], [-4.013, 5.68, 9.956], [-8.016, 5.691, 9.99], [-8.04, 11.375, 10.012], [0.003, 5.673, 10.029], [-6.01, 7.064, 10.009], [-2.025, 1.445, 10.077], [-1.995, 7.065, 10.032], [-10.034, 7.079, 10.037], [-4.085, 4.323, 11.976], [-8.02, 9.886, 11.95], [-8.02, 4.236, 11.944], [-6.001, 8.461, 12.004], [-2.049, 2.96, 12.009], [0.028, 4.251, 12.049], [-10.005, 8.45, 12.063], [-2.028, 8.453, 12.054], [-4.185, 5.866, 14.205], [-2.37, 2.253, 14.612], [-7.584, 10.119, 14.587], [-5.968, 7.895, 14.493], [-0.068, 5.482, 14.443], [-1.935, 7.603, 14.431], [-7.798, 4.034, 14.631], [-9.928, 7.52, 14.637], [2.0, 4.3, 15.96], [-4.357, 3.009, 16.648], [-0.224, 1.049, 15.934], [-7.857, 6.386, 16.033], [-5.606, 7.825, 17.285], [-8.427, 8.59, 17.83], [-2.66, 0.843, 17.587], [-5.957, 5.036, 17.678], [-2.733, 7.282, 17.251], [-0.088, 3.313, 17.483], [-2.292, 4.734, 15.893], [-9.918, 5.249, 17.561], [-1.378, 5.357, 18.885], [-8.026, 3.72, 19.057], [-10.529, 7.288, 19.325], [-0.617, 0.127, 20.208], [-3.506, 3.763, 19.386], [-5.959, 7.656, 20.098], [-3.282, 1.035, 20.257], [-5.902, 4.896, 20.584], [-8.451, 8.687, 20.783], [0.595, 3.85, 20.806], [-2.328, 7.486, 20.509], [-8.746, 5.773, 21.051], [-4.4, 6.901, 22.252], [-9.144, 10.489, 22.947], [-1.417, 2.069, 22.151], [0.538, 6.766, 23.995], [-6.404, 5.387, 23.413], [-9.578, 9.114, 25.285]]}, "structure_relaxed_in_r2scan": {"lattice_angstrom": [[4.01, 5.671, 0.0], [-12.029, 5.671, 0.0], [6.532, 0.242, 41.153]], "species": ["Sn", "Sn", "Au", "Au", "Sn", "Au", "Sn", "Sn", "Sn", "Au", "Au", "Sn", "Au", "Au", "Au", "Sn", "Sn", "Sn", "Ga", "Ga", "Ga", "As", "Ga", "As", "As", "As", "As", "As", "As", "As", "Ga", "Ga", "Ga", "Ga", "Ga", "Ga", "Ga", "Ga", "As", "As", "As", "As", "Ga", "As", "Ga", "As", "Ga", "As", "Ga", "As", "Ga", "As", "Ga", "As", "Ga", "As", "Ga", "As", "Ga", "As", "Ga", "As", "Ga", "As", "Ga", "As", "Ga", "As", "Ga", "As", "Ga", "As", "Ga", "As", "Ga", "As", "Ga", "As", "Ga", "As", "Ga", "As", "Ga", "As", "Ga", "As", "Ga", "As", "Ga", "As", "Ga", "As", "Ga", "As", "Ga", "As", "Ga", "As", "As", "As", "As", "As", "Ga", "Ga", "Ga", "Ga", "Ga", "Ga", "Ga", "Ga", "As", "As", "As", "As", "As", "As", "As", "Ga", "Ga", "As", "Ga", "Ga", "Sn", "Sn", "Sn", "Au", "Sn", "Au", "Sn", "Sn", "Au", "Au", "Au", "Au", "Au", "Sn", "Sn", "Sn", "Sn", "Sn", "Au", "Sn", "Au", "Au", "Au", "Sn", "Sn", "Sn", "Au", "Au", "Au", "Sn", "Sn", "Sn", "Au", "Au", "Au", "Sn", "Sn", "Sn"], "cartesian_positions_angstrom": [[-8.987, 4.412, -18.492], [-0.879, 3.442, -18.414], [-7.025, 8.216, -18.96], [-6.378, 3.889, -17.64], [-1.774, 6.527, -17.191], [1.05, 6.953, -17.479], [-9.263, 7.918, -17.075], [-0.064, 3.26, -15.601], [-4.05, 9.32, -15.469], [-6.801, 9.654, -16.227], [-2.055, 1.683, -14.599], [-3.938, 5.6, -14.075], [-2.05, 7.455, -14.499], [-5.821, 7.466, -14.515], [-10.024, 7.52, -14.448], [-0.027, 5.655, -14.07], [4.051, 5.571, -14.353], [-7.934, 5.99, -13.875], [-2.014, 2.705, -12.222], [-2.03, 8.49, -12.18], [-5.994, 8.491, -12.176], [-3.986, 4.173, -11.88], [-10.036, 8.457, -12.104], [-0.044, 4.174, -11.887], [-8.018, 9.909, -12.032], [-8.02, 4.286, -11.856], [-2.013, 1.388, -10.092], [-2.012, 7.118, -10.075], [-5.999, 7.12, -10.071], [-10.034, 7.097, -10.034], [-4.002, 5.696, -9.96], [-0.029, 5.68, -9.965], [-8.019, 11.333, -10.02], [-8.01, 5.724, -9.911], [-2.01, 2.81, -8.058], [-2.003, 8.499, -8.036], [-6.012, 8.506, -8.037], [-10.034, 8.51, -8.026], [-4.006, 4.243, -7.998], [-0.014, 4.245, -7.995], [-8.02, 9.918, -8.017], [-8.012, 4.248, -7.98], [-8.019, 5.671, -6.015], [-6.015, 7.088, -6.015], [-4.01, 5.671, -6.015], [-2.005, 7.088, -6.015], [0.0, 0.0, -6.015], [-10.024, 7.088, -6.015], [0.0, 5.671, -6.015], [-2.005, 1.418, -6.015], [-6.015, 8.506, -4.01], [-8.019, 4.253, -4.01], [-6.015, 2.835, -4.01], [-4.01, 4.253, -4.01], [2.005, 2.835, -4.01], [-8.019, 9.924, -4.01], [-2.005, 2.835, -4.01], [0.0, 4.253, -4.01], [-8.019, 5.671, -2.005], [-6.015, 7.088, -2.005], [-4.01, 5.671, -2.005], [-2.005, 7.088, -2.005], [-12.029, 5.671, -2.005], [-10.024, 7.088, -2.005], [0.0, 5.671, -2.005], [-2.005, 1.418, -2.005], [-6.015, 8.506, 0.0], [-8.019, 4.253, 0.0], [-6.015, 2.835, 0.0], [-4.01, 4.253, 0.0], [2.005, 2.835, 0.0], [-8.019, 9.924, 0.0], [-2.005, 2.835, 0.0], [0.0, 4.253, 0.0], [-8.019, 5.671, 2.005], [-6.015, 7.088, 2.005], [-4.01, 5.671, 2.005], [-2.005, 7.088, 2.005], [0.0, 0.0, 2.005], [-10.024, 7.088, 2.005], [0.0, 5.671, 2.005], [-2.005, 1.418, 2.005], [-6.015, 8.506, 4.01], [-8.019, 4.253, 4.01], [-6.015, 2.835, 4.01], [-4.01, 4.253, 4.01], [-10.024, 8.506, 4.01], [-8.019, 9.924, 4.01], [-2.005, 2.835, 4.01], [0.0, 4.253, 4.01], [-8.019, 5.671, 6.015], [-6.015, 7.088, 6.015], [-4.01, 5.671, 6.015], [-2.005, 7.088, 6.015], [0.0, 0.0, 6.015], [-10.024, 7.088, 6.015], [0.0, 5.671, 6.015], [-2.005, 1.418, 6.015], [-4.008, 4.24, 7.993], [-8.021, 4.253, 8.015], [-8.035, 9.937, 8.024], [0.001, 4.251, 8.02], [-6.025, 8.523, 8.014], [-2.005, 2.831, 8.025], [-10.03, 8.506, 8.02], [-2.009, 8.503, 8.02], [-4.022, 5.694, 9.944], [-8.021, 5.697, 9.991], [-8.044, 11.383, 10.006], [-0.006, 5.671, 10.016], [-6.019, 7.084, 9.992], [-2.035, 1.443, 10.067], [-2.003, 7.072, 10.017], [-10.037, 7.082, 10.019], [-4.09, 4.329, 11.956], [-8.014, 9.878, 11.934], [-8.027, 4.283, 11.973], [-5.978, 8.478, 12.003], [-2.062, 2.952, 12.015], [0.018, 4.236, 12.011], [-10.008, 8.44, 12.06], [-2.054, 8.485, 12.023], [-4.232, 5.871, 14.183], [-2.464, 2.276, 14.615], [-7.649, 10.143, 14.567], [-5.982, 7.942, 14.492], [-0.106, 5.452, 14.406], [-2.0, 7.577, 14.371], [-7.778, 4.115, 14.682], [-9.93, 7.533, 14.634], [1.963, 4.308, 15.988], [-4.441, 3.065, 16.571], [-0.275, 1.093, 15.887], [-7.866, 6.488, 16.126], [-5.61, 7.934, 17.32], [-8.49, 8.684, 17.945], [-2.735, 0.893, 17.549], [-5.928, 5.133, 17.694], [-2.812, 7.314, 17.228], [-0.08, 3.261, 17.517], [-2.304, 4.762, 15.887], [-9.908, 5.21, 17.56], [-1.378, 5.342, 18.785], [-7.97, 3.745, 19.104], [-10.496, 7.204, 19.372], [-0.577, -0.035, 20.181], [-3.5, 3.736, 19.405], [-5.893, 7.634, 20.166], [-3.2, 0.994, 20.252], [-5.842, 4.876, 20.624], [-8.442, 8.549, 20.922], [0.651, 3.825, 20.772], [-2.318, 7.396, 20.453], [-8.743, 5.65, 21.095], [-4.3, 6.767, 22.302], [-9.082, 10.498, 22.962], [-1.209, 1.986, 22.137], [0.759, 6.793, 23.95], [-6.421, 5.37, 23.449], [-9.562, 9.206, 25.322]]}}, {"contact_face": "(0001)", "contact_strains_percent": [6.3, 4.2], "area_angstrom2": 90.9, "formula": "As52Au26Ga51Sn28", "electron_barrier_eV": 0.77, "hole_barrier_eV": 0.46, "interface_energy_J_per_m2": 0.59, "rough_electron_barriers_at_the_semiconductors_upper_and_lower_faces_from_the_field_in_its_middle_eV": [0.71, 0.83], "k_mesh": [4, 2, 1], "largest_force_eV_per_angstrom": 0.052, "relaxation_settled": true, "thickest_mixed_layer_angstrom": 0.0, "contact_atoms": 54, "contact_atoms_over_3.6_angstrom_from_the_semiconductors": 37, "structure_from_the_learned_potential": {"lattice_angstrom": [[-8.019, 0.0, 0.0], [-4.01, -11.341, 0.0], [0.216, -0.2, 40.464]], "species": ["Sn", "Sn", "Sn", "Sn", "Sn", "Au", "Au", "Au", "Sn", "Au", "Sn", "Sn", "Au", "Ga", "Ga", "As", "Ga", "Ga", "As", "As", "As", "As", "As", "As", "As", "Ga", "Ga", "Ga", "Ga", "Ga", "Ga", "Ga", "Ga", "As", "As", "As", "As", "Ga", "As", "Ga", "As", "Ga", "As", "Ga", "As", "Ga", "As", "Ga", "As", "Ga", "As", "Ga", "As", "Ga", "As", "Ga", "As", "Ga", "As", "Ga", "As", "Ga", "As", "Ga", "As", "Ga", "As", "Ga", "As", "Ga", "As", "Ga", "As", "Ga", "As", "Ga", "As", "Ga", "As", "Ga", "As", "Ga", "As", "Ga", "As", "Ga", "As", "Ga", "As", "Ga", "As", "Ga", "As", "As", "As", "As", "As", "Ga", "Ga", "Ga", "Ga", "Ga", "Ga", "Ga", "Ga", "As", "As", "As", "As", "As", "As", "As", "As", "Ga", "Ga", "Ga", "Sn", "Au", "Sn", "Au", "Sn", "Sn", "Au", "Au", "Au", "Sn", "Au", "Sn", "Sn", "Sn", "Sn", "Sn", "Au", "Au", "Au", "Au", "Au", "Sn", "Sn", "Sn", "Sn", "Sn", "Au", "Au", "Au", "Au", "Au", "Sn", "Sn", "Sn", "Sn", "Sn", "Au", "Au", "Au", "Au", "Au"], "cartesian_positions_angstrom": [[-3.433, -8.612, -16.302], [-7.793, -6.33, -16.856], [-3.701, -3.349, -16.208], [-7.294, -1.701, -16.075], [-7.489, -10.649, -16.324], [-5.794, -8.754, -14.592], [-5.976, -3.727, -14.536], [-9.938, -9.997, -14.371], [-4.674, -6.21, -14.338], [-2.456, -4.28, -13.964], [-0.456, 0.11, -14.027], [-8.077, -5.384, -14.031], [-7.32, -10.827, -13.627], [-9.993, -8.698, -12.219], [-5.993, -2.751, -12.223], [-3.981, -1.305, -12.068], [-2.07, -2.847, -11.977], [-5.979, -8.495, -12.034], [-8.044, -7.141, -12.013], [-8.069, -1.448, -11.919], [-3.91, -7.146, -11.951], [-5.995, -4.221, -10.156], [-6.038, -9.939, -10.033], [-10.024, -9.931, -10.057], [-1.997, -4.257, -9.987], [-4.032, -0.026, -9.988], [-8.006, -5.659, -10.028], [-8.029, 0.012, -9.965], [-3.994, -5.653, -10.001], [-6.008, -2.868, -8.064], [-10.021, -8.503, -8.045], [-6.013, -8.506, -8.032], [-2.0, -2.828, -8.002], [-8.01, -7.082, -8.023], [-8.006, -1.431, -7.994], [-4.012, -7.088, -8.013], [-4.015, -1.436, -7.995], [-8.019, -5.671, -6.015], [-10.024, -9.924, -6.015], [-4.01, -5.671, -6.015], [-6.015, -9.924, -6.015], [-4.01, 0.0, -6.015], [-6.015, -4.253, -6.015], [0.0, 0.0, -6.015], [-2.005, -4.253, -6.015], [-6.015, -2.835, -4.01], [-8.019, -7.088, -4.01], [-2.005, -2.835, -4.01], [-4.01, -7.088, -4.01], [-6.015, -8.506, -4.01], [-4.01, -1.418, -4.01], [-10.024, -8.506, -4.01], [-8.019, -1.418, -4.01], [-4.01, 0.0, -2.005], [-6.015, -4.253, -2.005], [0.0, 0.0, -2.005], [-2.005, -4.253, -2.005], [-4.01, -5.671, -2.005], [-6.015, -9.924, -2.005], [-8.019, -5.671, -2.005], [-10.024, -9.924, -2.005], [-6.015, -8.506, 0.0], [-4.01, -1.418, 0.0], [-10.024, -8.506, 0.0], [-8.019, -1.418, 0.0], [-2.005, -2.835, 0.0], [-4.01, -7.088, 0.0], [-6.015, -2.835, 0.0], [-8.019, -7.088, 0.0], [-4.01, -5.671, 2.005], [-6.015, -9.924, 2.005], [-8.019, -5.671, 2.005], [-10.024, -9.924, 2.005], [0.0, 0.0, 2.005], [-2.005, -4.253, 2.005], [-4.01, 0.0, 2.005], [-6.015, -4.253, 2.005], [-2.005, -2.835, 4.01], [-4.01, -7.088, 4.01], [-6.015, -2.835, 4.01], [-8.019, -7.088, 4.01], [-10.024, -8.506, 4.01], [-8.019, -1.418, 4.01], [-6.015, -8.506, 4.01], [-4.01, -1.418, 4.01], [0.0, 0.0, 6.015], [-2.005, -4.253, 6.015], [-4.01, 0.0, 6.015], [-6.015, -4.253, 6.015], [-8.019, -5.671, 6.015], [-10.024, -9.924, 6.015], [-4.01, -5.671, 6.015], [-6.015, -9.924, 6.015], [-8.014, -7.097, 8.004], [-8.022, -1.436, 7.988], [-4.027, -7.1, 8.012], [-4.01, -1.41, 8.028], [-2.015, -2.832, 8.006], [-6.011, -2.837, 8.041], [-10.024, -8.499, 8.024], [-6.025, -8.529, 8.053], [-8.028, -5.633, 9.955], [-4.024, -5.646, 9.975], [-8.03, -0.009, 9.959], [-3.979, -0.026, 10.059], [-2.015, -4.254, 10.002], [-10.023, -9.965, 10.015], [-6.033, -4.221, 10.1], [-5.992, -9.926, 10.097], [-7.961, -7.112, 11.902], [-4.071, -6.966, 12.032], [-4.006, -1.509, 12.023], [-8.098, -1.317, 12.006], [-6.11, -2.847, 12.198], [-1.965, -2.892, 12.039], [-5.975, -8.568, 12.191], [-10.065, -8.634, 12.331], [-4.741, -11.104, 13.916], [-3.846, -5.152, 14.048], [-9.356, -4.139, 14.102], [-7.393, -6.447, 14.416], [-3.565, -0.162, 14.294], [-6.281, -3.914, 14.548], [-9.818, -9.881, 14.663], [-6.128, -8.881, 14.711], [-6.669, -1.21, 14.986], [-9.946, -6.633, 15.54], [-8.635, -8.636, 16.87], [-4.696, -10.955, 16.711], [-8.493, -4.306, 16.831], [-4.338, -6.51, 16.889], [-4.161, -2.009, 16.632], [-5.958, -8.645, 17.553], [-9.851, -6.524, 18.538], [-5.738, -4.199, 17.467], [-1.681, -1.994, 17.774], [-9.918, -11.132, 17.463], [-7.137, -6.426, 19.235], [-3.189, -4.176, 19.216], [-7.143, -1.986, 18.998], [-7.315, -11.036, 19.021], [-11.327, -8.873, 19.064], [-5.849, -8.809, 20.331], [-9.585, -6.374, 21.427], [-5.843, -4.145, 20.325], [-2.028, -1.783, 20.55], [-10.005, -11.062, 20.314], [-4.448, -6.396, 21.829], [-8.485, -3.829, 21.789], [-4.626, -1.882, 21.682], [-4.476, -10.977, 21.784], [-8.472, -8.956, 21.552], [-5.856, -8.689, 23.075], [-10.475, -6.188, 24.136], [-5.962, -4.259, 23.106], [-1.696, -1.68, 23.404], [-9.85, -11.057, 23.187]]}, "structure_relaxed_in_r2scan": {"lattice_angstrom": [[-8.019, 0.0, 0.0], [-4.01, -11.341, 0.0], [0.169, -0.217, 40.471]], "species": ["Sn", "Sn", "Sn", "Sn", "Sn", "Au", "Au", "Au", "Sn", "Au", "Sn", "Sn", "Au", "Ga", "Ga", "As", "Ga", "Ga", "As", "As", "As", "As", "As", "As", "As", "Ga", "Ga", "Ga", "Ga", "Ga", "Ga", "Ga", "Ga", "As", "As", "As", "As", "Ga", "As", "Ga", "As", "Ga", "As", "Ga", "As", "Ga", "As", "Ga", "As", "Ga", "As", "Ga", "As", "Ga", "As", "Ga", "As", "Ga", "As", "Ga", "As", "Ga", "As", "Ga", "As", "Ga", "As", "Ga", "As", "Ga", "As", "Ga", "As", "Ga", "As", "Ga", "As", "Ga", "As", "Ga", "As", "Ga", "As", "Ga", "As", "Ga", "As", "Ga", "As", "Ga", "As", "Ga", "As", "As", "As", "As", "As", "Ga", "Ga", "Ga", "Ga", "Ga", "Ga", "Ga", "Ga", "As", "As", "As", "As", "As", "As", "As", "As", "Ga", "Ga", "Ga", "Sn", "Au", "Sn", "Au", "Sn", "Sn", "Au", "Au", "Au", "Sn", "Au", "Sn", "Sn", "Sn", "Sn", "Sn", "Au", "Au", "Au", "Au", "Au", "Sn", "Sn", "Sn", "Sn", "Sn", "Au", "Au", "Au", "Au", "Au", "Sn", "Sn", "Sn", "Sn", "Sn", "Au", "Au", "Au", "Au", "Au"], "cartesian_positions_angstrom": [[-3.45, -8.636, -16.272], [-7.776, -6.302, -16.802], [-3.673, -3.369, -16.283], [-7.222, -1.725, -16.052], [-7.477, -10.635, -16.323], [-5.811, -8.759, -14.604], [-5.894, -3.746, -14.517], [-9.957, -10.038, -14.352], [-4.629, -6.238, -14.347], [-2.5, -4.309, -13.991], [-0.501, 0.099, -14.058], [-8.059, -5.307, -13.972], [-7.365, -10.833, -13.617], [-10.006, -8.713, -12.213], [-5.998, -2.747, -12.214], [-3.971, -1.327, -12.051], [-2.06, -2.868, -12.001], [-6.019, -8.497, -12.057], [-8.068, -7.128, -12.005], [-8.07, -1.443, -11.931], [-3.934, -7.174, -11.938], [-5.999, -4.217, -10.146], [-6.046, -9.929, -10.038], [-10.021, -9.934, -10.047], [-1.995, -4.25, -9.983], [-4.027, -0.035, -9.991], [-8.01, -5.659, -10.021], [-8.035, 0.021, -9.974], [-3.997, -5.652, -10.008], [-6.012, -2.864, -8.062], [-10.026, -8.5, -8.042], [-6.017, -8.505, -8.033], [-2.002, -2.824, -8.002], [-8.014, -7.082, -8.019], [-8.011, -1.426, -8.001], [-4.016, -7.085, -8.016], [-4.017, -1.434, -7.994], [-8.019, -5.671, -6.015], [-10.024, -9.924, -6.015], [-4.01, -5.671, -6.015], [-6.015, -9.924, -6.015], [-4.01, 0.0, -6.015], [-6.015, -4.253, -6.015], [0.0, 0.0, -6.015], [-2.005, -4.253, -6.015], [-6.015, -2.835, -4.01], [-8.019, -7.088, -4.01], [-2.005, -2.835, -4.01], [-4.01, -7.088, -4.01], [-6.015, -8.506, -4.01], [-4.01, -1.418, -4.01], [-10.024, -8.506, -4.01], [-8.019, -1.418, -4.01], [-4.01, 0.0, -2.005], [-6.015, -4.253, -2.005], [0.0, 0.0, -2.005], [-2.005, -4.253, -2.005], [-4.01, -5.671, -2.005], [-6.015, -9.924, -2.005], [-8.019, -5.671, -2.005], [-10.024, -9.924, -2.005], [-6.015, -8.506, 0.0], [-4.01, -1.418, 0.0], [-10.024, -8.506, 0.0], [-8.019, -1.418, 0.0], [-2.005, -2.835, 0.0], [-4.01, -7.088, 0.0], [-6.015, -2.835, 0.0], [-8.019, -7.088, 0.0], [-4.01, -5.671, 2.005], [-6.015, -9.924, 2.005], [-8.019, -5.671, 2.005], [-10.024, -9.924, 2.005], [0.0, 0.0, 2.005], [-2.005, -4.253, 2.005], [-4.01, 0.0, 2.005], [-6.015, -4.253, 2.005], [-2.005, -2.835, 4.01], [-4.01, -7.088, 4.01], [-6.015, -2.835, 4.01], [-8.019, -7.088, 4.01], [-10.024, -8.506, 4.01], [-8.019, -1.418, 4.01], [-6.015, -8.506, 4.01], [-4.01, -1.418, 4.01], [0.0, 0.0, 6.015], [-2.005, -4.253, 6.015], [-4.01, 0.0, 6.015], [-6.015, -4.253, 6.015], [-8.019, -5.671, 6.015], [-10.024, -9.924, 6.015], [-4.01, -5.671, 6.015], [-6.015, -9.924, 6.015], [-8.012, -7.09, 8.008], [-8.019, -1.43, 7.992], [-4.022, -7.092, 8.016], [-4.007, -1.405, 8.028], [-2.011, -2.828, 8.007], [-6.009, -2.834, 8.042], [-10.021, -8.494, 8.025], [-6.021, -8.52, 8.048], [-8.023, -5.629, 9.968], [-4.019, -5.636, 9.982], [-8.02, -0.004, 9.966], [-3.975, -0.016, 10.062], [-2.006, -4.243, 9.998], [-10.015, -9.954, 10.008], [-6.03, -4.209, 10.098], [-5.983, -9.916, 10.084], [-7.929, -7.13, 11.904], [-4.059, -6.94, 12.048], [-3.997, -1.505, 12.025], [-8.092, -1.312, 12.0], [-6.11, -2.822, 12.188], [-1.95, -2.891, 12.049], [-5.926, -8.588, 12.199], [-10.066, -8.623, 12.326], [-4.694, -11.072, 13.895], [-3.839, -5.08, 14.019], [-9.298, -4.196, 14.06], [-7.417, -6.441, 14.41], [-3.541, -0.114, 14.28], [-6.331, -3.903, 14.513], [-9.78, -9.84, 14.663], [-6.136, -8.874, 14.707], [-6.62, -1.167, 15.035], [-9.97, -6.659, 15.533], [-8.621, -8.662, 16.871], [-4.701, -11.009, 16.717], [-8.486, -4.358, 16.829], [-4.317, -6.548, 16.888], [-4.142, -2.054, 16.603], [-5.956, -8.673, 17.523], [-9.863, -6.552, 18.546], [-5.748, -4.235, 17.476], [-1.684, -2.054, 17.797], [-9.922, -11.15, 17.5], [-7.17, -6.409, 19.256], [-3.251, -4.206, 19.156], [-7.143, -1.957, 19.005], [-7.342, -11.058, 18.998], [-11.364, -8.884, 19.072], [-5.891, -8.847, 20.3], [-9.521, -6.398, 21.388], [-5.857, -4.111, 20.328], [-2.072, -1.803, 20.572], [-10.046, -11.053, 20.352], [-4.446, -6.426, 21.799], [-8.481, -3.837, 21.776], [-4.665, -1.897, 21.678], [-4.524, -10.973, 21.792], [-8.46, -8.98, 21.602], [-5.907, -8.678, 23.069], [-10.513, -6.214, 24.054], [-5.996, -4.3, 23.112], [-1.684, -1.68, 23.436], [-9.87, -11.076, 23.204]]}}], "notes_on_the_results": {"notes": ["the search could add or remove atoms at the chemical potentials given, as if from a reservoir, and the interface energy includes what that gained; had the two crystals been their only source, with pure elements left over, the same cells would give 0.77 J/m², or less if those elements reacted in turn", "the calculated gap is 0.2 to 0.4 eV narrower than the measured one"]}, "run_times": ["structure search with the learned potential PET-MAD, 3 runs (157 to 206 atoms): 721 to 1,045 s each on 16 vCPUs (AMD EPYC).", "r²SCAN relaxation in our DFT code (206 atoms): 379 s on 60 vCPUs (Intel Xeon).", "r²SCAN single point in our DFT code (206 atoms): 853 s on 60 vCPUs (Intel Xeon).", "r²SCAN relaxation in our DFT code, 2 runs (157 to 160 atoms): 416 to 469 s each on 16 vCPUs (AMD EPYC, Intel Xeon).", "r²SCAN single point in our DFT code, 2 runs (157 to 160 atoms): 162 to 168 s each on 60 vCPUs (Intel Xeon)."]}